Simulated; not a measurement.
{"formula": "Ba2AgAuBi2", "space_group": "P-6m2", "property": "optical response and colour of a metal", "method": {"name": "r²SCAN+rVV10", "program": "dft", "known_error": "In our tests on 21 metals, its reflectance near 633 nm missed the measured one by 4 percentage points in the median, but by 19 to 28 in copper, TiN and AuAl₂, and in an earlier test by 38 in VN."}, "notes": ["The spectrum is that of independent particles, without local fields or spin–orbit coupling. The free electrons' damping isn't calculated, but taken as 0.1 eV. The transitions between bands are smeared by 0.1 eV, and their lifetimes, which would smooth peaks and dips, are left out.", "A reflectance is a flat surface's at normal incidence, and the colour is that of its mirror reflection in daylight. They and ε are means over polarisations. The film is free-standing and has that mean ε, and the sunlight is AM1.5G. The sphere is far smaller than the wavelength, and a value for a range is a mean over photon energy."], "caution": "Some of these results are doubtful; see the notes after them.", "values": {"unscreened_plasma_energy_of_free_electrons_eV": null, "polarisation_of_plasmon_and_onset": "none, as they are those of the mean ε", "lowest_plasmon_eV": null, "interband_onset_eV": null, "reflectance_percent": {"450 nm": 42, "550 nm": 54, "633 nm": 54, "650 nm": 53}, "permittivity_at_633_nm": {"ε1": 15, "ε2": 25}, "interband_ε2": {"0.5 eV": 6.6, "0.75 eV": 10, "1 eV": 9.4, "1.25 eV": 7.8, "1.5 eV": 8.5, "2 eV": 26, "3 eV": 11, "5 eV": 6.2}, "colour_CIELAB": {"L*": 78, "a*": -2, "b*": 11, "C*": 11}, "sunlight_absorbed_by_an_opaque_piece_percent": 55, "daylight_through_a_10_nm_film_percent": 22, "width_of_hyperbolic_range_eV": 0.0, "absorption_of_a_small_sphere_in_water_um2_per_um3": {"400 to 700 nm": 15, "700 to 1350 nm": 2.0}, "mean_interband_ε2_from_800_to_2500_nm": 8.7}, "structure": {"cell": {"a": 4.927, "c": 9.259}, "sites": [["Ba", "2g", 0, 0, 0.2513], ["Ag", "1c", "1/3", "2/3", 0], ["Au", "1f", "2/3", "1/3", 0.5], ["Bi", "1d", "1/3", "2/3", 0.5], ["Bi", "1e", "2/3", "1/3", 0]], "relaxed_in": "r²SCAN+rVV10", "starting_structure": "a calculated one from the Open Quantum Materials Database"}, "ground_state": {"method": "r²SCAN+rVV10", "program": "dft", "energy_above_hull_meV_per_atom": 1, "magnetic_order": "none"}, "notes_on_the_results": {"notes": ["In this method it is a semimetal, whose few free carriers depend on how the Fermi level is smeared. Their plasma energy comes out about 0.8 eV (1.0 across c and 0.4 along c), which is too rough to count as a value, and the plasmon gets none either.", "Up to 8 eV, the mean ε₂ of the transitions between bands has local peaks of 10 at 0.8 eV and 27 at 2.0 eV. It is already over 1 at 0.3 eV, the lowest energy that is looked at, so no onset is given.", "At 633 nm, depending on the polarisation, it reflects 55% across c and 50% along c, a contrast of 5 points.", "The absorption of a small sphere of it in water has no strong, clear peak between 0.5 and 5 eV, but rises to 71 μm² per μm³ by 5 eV. The sphere's plasmon needs ε₁ near −3.5 and a small ε₂.", "From 3.59 eV to 5.10 eV, ε₁ is negative for one polarisation and positive for another, and that is the widest of several such stretches. But to count as hyperbolic it has to be larger in size than ε₂ in both, and no such range is 0.05 eV wide. Within that stretch it comes nearest at 4.44 eV, where ε is −2.6 + 7.6i across c and 3.1 + 8.8i along c.", "The remaining notes are on the crystal's structure and ground state.", "The crystal's relaxation began in space group P3m1 with 6 atoms in the primitive cell, and ended within 0.03 Å of the higher symmetry of space group P-6m2."]}, "run_times": {"this_property": ["r²SCAN+rVV10 single point with independent-particle optics (6 atoms, 375 k-points, 108 bands, k·p interpolation between the k-points): 85 s on 4 vCPUs (AMD EPYC)."]}}